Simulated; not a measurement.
{"formula": "RbCaBrCl2", "space_group": "P4mm", "property": "electric field gradients and quadrupole couplings", "method": {"name": "r²SCAN+rVV10", "program": "dft", "known_error": "In our tests on 74 crystals, 83 quadrupole couplings of various elements lay typically 10% from the measured ones, and within 25% four times in five, though small ones can be far off."}, "notes": ["The gradients are for atoms at rest. Vzz is the tensor's principal value of largest size. A coupling is the size of eQVzz/h, for the isotope's tabulated quadrupole moment Q (Stone, IAEA, INDC(NDS)-0833, 2021).", "The remaining notes are on the crystal's structure and ground state.", "The gap of a halide in r²SCAN+rVV10 is typically 25 to 35% too narrow, by our tests."], "values": {"sites": {"Rb": {"Vzz_1e21_V_per_m2": 0.69, "asymmetry": 0.0, "isotope": "87Rb", "quadrupole_coupling_size_MHz": 2.24, "highest_NQR_line_MHz": 1.12}, "Ca": {"Vzz_1e21_V_per_m2": 1.4, "asymmetry": 0.0, "isotope": "43Ca", "quadrupole_coupling_size_MHz": 1.38, "highest_NQR_line_MHz": 0.296}, "Br": {"Vzz_1e21_V_per_m2": 5.99, "asymmetry": 0.0, "isotope": "79Br", "quadrupole_coupling_size_MHz": 44.7, "highest_NQR_line_MHz": 22.3}, "Cl": {"Vzz_1e21_V_per_m2": 2.95, "asymmetry": 0.15, "Vzz_axis": "at right angles to c (towards a neighbouring Ca)", "isotope": "35Cl", "quadrupole_coupling_size_MHz": 5.82, "highest_NQR_line_MHz": 2.92}}}, "structure": {"cell": {"a": 5.326, "c": 5.692}, "sites": [["Rb", "1a", 0, 0, 0], ["Ca", "1b", 0.5, 0.5, 0.44], ["Br", "1b", 0.5, 0.5, 0.9363], ["Cl", "2c", 0.5, 0, 0.4207]], "relaxed_in": "r²SCAN+rVV10", "starting_structure": "a calculated one, made by putting other elements into a structure from the Materials Project or the Crystallography Open Database and relaxing it with the learned potential PET-OMat"}, "ground_state": {"method": "r²SCAN+rVV10", "program": "dft", "energy_above_hull_meV_per_atom": 28, "magnetic_order": "none"}, "notes_on_the_results": {"notes": ["Among the atoms of Cl, Vzz lies along 2 different directions.", "By Löwdin's projections, Cl's p orbital along the axis of Vzz holds 1.82 electrons, and the two across it 1.90 each on average. These counts move charge from anions to cations, so they compare only between sites with like neighbours, and to about 0.03 electron. In our tests an imbalance of under 0.2 electron followed the gradient poorly."]}, "run_times": {"this_property": ["r²SCAN+rVV10 single point with electric field gradients (5 atoms, 250 k-points): 11 s on 4 vCPUs (Intel Xeon).", "r²SCAN+rVV10 single point (5 atoms, 250 k-points): 15 s on 4 vCPUs (Intel Xeon).", "Together these used 1.7 vCPU-minutes."]}}